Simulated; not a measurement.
{"formula": "Ag2SnF6", "space_group": "P2_1/c", "property": "Bader charges", "method": {"name": "r²SCAN, with Bader's analysis of the density", "program": "our DFT code", "known_error": "In our tests on over 100 crystals, our DFT code's and VASP's mean charges of an element differed by 0.01 e in the median, and by about 0.3 e at most, in perchlorates, where our DFT code's match a calculation with all the electrons."}, "notes": ["A Bader charge is not an oxidation state: in a salt it's usually smaller, and in an alloy it also counts how the atoms share the space.", "Our own script averages the atoms' charges, and gives any maximum of the density on a bond between two like atoms of a non-metal or metalloid to those atoms.", "The values leave out spin–orbit coupling.", "The remaining notes are on the crystal's structure and ground state.", "r²SCAN puts Cu's and Ag's filled d levels too high, so such a compound's gap is typically 1 to 2 eV too narrow, and can close."], "values": {"mean_charges_e": {"Ag": 0.82, "Sn": 2.81, "F": -0.74}, "mean_basin_volumes_Å3": {"Ag": 20.3, "Sn": 9.2, "F": 15.1}}, "structure": {"cell": {"a": 5.935, "b": 5.987, "c": 9.615, "beta": 119.24}, "sites": [["Ag", "4e", 0.3228, 0.0716, 0.7737], ["Sn", "2a", 0, 0, 0], ["F", "4e", 0.0396, 0.0976, 0.2067], ["F", "4e", 0.2439, 0.7498, 0.6053], ["F", "4e", 0.3043, 0.1837, 0.0414]], "relaxed_in": "r²SCAN", "starting_structure": "a calculated one from the Alexandria database"}, "ground_state": {"method": "r²SCAN", "program": "our DFT code", "energy_above_hull_meV_per_atom": 23, "magnetic_order": "none"}, "notes_on_the_results": {"notes": ["The basins leave out 6% of the cell, where the density is under 0.001 electrons per bohr³.", "The remaining notes are on the crystal's structure and ground state.", "The crystal lies 23 meV per atom above another structure of this formula, one from our own calculations in space group C2/m."]}, "run_times": {"this_property": ["Our DFT code, r²SCAN single point with Bader charges (18 atoms, 150 k-points): 15 s on 16 vCPUs (AMD EPYC)."]}}